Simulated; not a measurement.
{"formula": "C18H13NO2", "space_group": "P-1", "property": "spin–orbit splittings at the band edges", "method": {"name": "r²SCAN with spin–orbit coupling", "program": "dft", "known_error": "In our tests on 11 semiconductors with no atom heavier than tellurium, r²SCAN's split-off energies were typically 5% under the measured ones (in Carrier and Wei, arXiv:cond-mat/0403409), while its gaps are usually too narrow, and its spin splittings have had only one test against measurement (Sakano et al., arXiv:1205.3005)."}, "notes": ["The bands, and so the gap, were made self-consistent with spin–orbit coupling, with no atom moved.", "The crystal has an inversion, which with time reversal keeps every level twofold, so no band's spins are split.", "Coordinates of k are in the reciprocal axes of the conventional cell."], "caution": "The crystal's structure or ground state is in some doubt; see the notes after the results.", "values": {"r²SCAN_gap_without_the_coupling_eV": 1.58, "r²SCAN_gap_with_the_coupling_eV": 1.58, "valence_top_at": "zone-boundary point k = (0.5, 0.5, 0.5)", "conduction_bottom_at": "near k = (0.51, 0.48, 0.03)", "valence_spin_splitting_meV": 0, "valence_spin_splitting_coefficient_α_eV_Å": 0, "conduction_spin_splitting_meV": 0, "conduction_spin_splitting_coefficient_α_eV_Å": 0}, "structure": {"cell": {"a": 7.051, "b": 9.127, "c": 10.404, "alpha": 80.62, "beta": 83.78, "gamma": 73.32}, "sites": [["C", "2i", -0.0124, 0.0948, 0.3335], ["C", "2i", 0.0913, 0.6771, 0.5613], ["C", "2i", 0.0999, 0.2794, 0.481], ["C", "2i", 0.1475, 0.7683, 0.6371], ["C", "2i", 0.1431, 0.6915, 0.1947], ["C", "2i", 0.1719, 0.8171, 0.1037], ["C", "2i", 0.1749, 0.5474, 0.1576], ["C", "2i", 0.179, 0.0507, 0.3758], ["C", "2i", 0.2318, 0.8031, 0.9742], ["C", "2i", 0.2355, 0.1443, 0.4488], ["C", "2i", 0.238, 0.5282, 0.0271], ["C", "2i", 0.2678, 0.6573, 0.9366], ["C", "2i", 0.2871, 0.4025, 0.9553], ["C", "2i", 0.2937, 0.2357, 0.9735], ["C", "2i", 0.3478, 0.7123, 0.6935], ["C", "2i", 0.3442, 0.4572, 0.8284], ["C", "2i", 0.3658, 0.1951, 0.8365], ["C", "2i", 0.3999, 0.3395, 0.7453], ["H", "2i", 0.0608, 0.9794, 0.7197], ["H", "2i", 0.0982, 0.7091, 0.2952], ["H", "2i", 0.1447, 0.3495, 0.54], ["H", "2i", 0.1475, 0.9286, 0.1358], ["H", "2i", 0.1531, 0.4505, 0.2275], ["H", "2i", 0.1484, 0.2146, 0.0009], ["H", "2i", 0.1997, 0.5736, 0.5349], ["H", "2i", 0.2554, 0.9007, 0.9067], ["H", "2i", 0.2832, 0.943, 0.3545], ["H", "2i", 0.3832, 0.1117, 0.484], ["H", "2i", 0.399, 0.808, 0.7134], ["H", "2i", 0.3958, 0.1624, 0.0454], ["H", "2i", 0.4583, 0.6461, 0.6277], ["O", "2i", 0.3939, 0.0717, 0.7994], ["O", "2i", 0.4601, 0.3389, 0.6307], ["N", "2i", 0.3361, 0.6105, 0.8169]], "relaxed_in": "r²SCAN+rVV10", "starting_structure": "a measured one from the Crystallography Open Database"}, "ground_state": {"method": "r²SCAN+rVV10", "program": "dft", "energy_above_hull_meV_per_atom": 215, "magnetic_order": "none"}, "notes_on_the_results": {"notes": ["Without the coupling, neither edge is a threefold level that lies clear of the other bands, so no split-off energy is given.", "The remaining notes are on the crystal's structure and ground state.", "In our tests on crystals of molecules, so narrow a gap in r²SCAN+rVV10 was typically 25 to 40% narrower than HSE06's, which may itself be too narrow."]}, "run_times": {"this_property": ["r²SCAN single point, 2 runs (68 atoms): 8 s (18 k-points) and 16 s (72 k-points) on 16 vCPUs (AMD EPYC).", "r²SCAN single point with band energies, 3 runs (68 atoms, 18 k-points): from 13 s (bands at 59 k-points) to 41 s (bands at 74 k-points) on 16 vCPUs (AMD EPYC), summing to 69 s.", "r²SCAN+SOC single point with band energies (68 atoms, 18 k-points, with a search for the band edges over many further k-points): 29 s on 16 vCPUs (AMD EPYC).", "Together these used 33 vCPU-minutes."]}}